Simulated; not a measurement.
{"formula": "YAm2O6", "space_group": "Immm", "property": "Bader charges", "method": {"name": "r²SCAN, with Bader's analysis of the density", "program": "our DFT code", "known_error": "In our tests on over 100 crystals, our DFT code's and VASP's mean charges of an element differed by 0.01 e in the median, and by about 0.3 e at most, in perchlorates, where our DFT code's match a calculation with all the electrons."}, "notes": ["Sites are numbered by element in the order of the structure's list, and are given only where an element's atoms differ by 0.05 e or more.", "A Bader charge is not an oxidation state: in a salt it's usually smaller, and in an alloy it also counts how the atoms share the space.", "Our own script averages the atoms' charges, and gives any maximum of the density on a bond between two like atoms of a non-metal or metalloid to those atoms.", "Electrons between the atoms, as in an electride, count as an atom's unless the density has a maximum there.", "The values leave out spin–orbit coupling.", "The remaining notes are on the crystal's structure and ground state.", "Nearly all the compounds of Am from which the hull is built are copies of like elements' compounds, so a missing competing phase is likelier than usual.", "A partly filled 5f shell has several states in r²SCAN, and a calculation can end in one that is up to 0.1 eV per atom above the lowest, with another gap and another ranking of the magnetic orders. In our tests against measurement, r²SCAN bound trivalent americium too weakly, by about 0.8 eV for each Am atom, and tetravalent by 0.4. So it can make americium divalent where it really isn't.", "r²SCAN can give a metal moments that are too large, or that the real one lacks, and can choose the wrong order."], "caution": "The crystal's structure or ground state is in some doubt; see the notes after the results.", "structure": {"cell": {"a": 3.804, "b": 5.35, "c": 11.235}, "sites": [["Y", "2a", 0, 0, 0], ["Am", "4i", 0, 0, 0.3344], ["O", "4h", 0, 0.2425, 0.5], ["O", "8l", 0, 0.2536, 0.1706]], "relaxed_in": "r²SCAN", "starting_structure": "a guess, made by putting other elements into another crystal's structure, with its cell estimated from like compounds, by learned potentials and a fit to DFT's volumes"}, "values": {"mean_charges_e": {"Y": 2.27, "Am": 2.41, "O": -1.18}, "charges_of_unlike_sites_e": {"O1": -1.22, "O2": -1.17}, "mean_basin_volumes_Å3": {"Y": 11.8, "Am": 14.6, "O": 12.2}}, "ground_state": {"method": "r²SCAN", "program": "our DFT code", "energy_above_hull_meV_per_atom": 0, "magnetic_order": "ferromagnetic"}, "notes_on_the_results": {"notes": ["The remaining notes are on the crystal's structure and ground state.", "The ground state's moments on americium are the spins alone, without the orbital moments that spin–orbit coupling brings. The real moments on americium, and their order, may be quite different, or they may vanish.", "r²SCAN puts the filled 5f levels of americium too high and the empty ones too low, which can close a gap, and then makes its magnetic order unreliable. Such salts are usually insulators, so the real crystal may well have a gap."]}, "run_times": {"this_property": ["Our DFT code, r²SCAN single point with Bader charges (9 atoms, 960 k-points, spin-polarised): 42 s on 16 vCPUs (Intel Xeon)."]}}